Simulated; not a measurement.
{"formula": "Ba2SiO4", "space_group": "Pnma", "property": "vacancy", "of": {"defect": "Si vacancy", "charge": 0}, "method": {"name": "r²SCAN supercell, relaxed in a fixed cell", "program": "dft", "known_error": "In 25 pure metals the vacancy's energy was 0.3 eV from the measured one on average and up to 1.1 eV off, and five vacancies other than O's in compounds with a gap were 0.2 to 1.1 eV too low; no alloy or metallic compound was checked, and of magnetic compounds only two oxides, whose O vacancies were 0.3 and 0.9 eV too high."}, "notes": ["It is in a supercell of 112 atoms that repeats every 12.7 Å.", "In the compound the chemical potential of Si is at most its element's, and wherever it is lower, the vacancy costs less by as much.", "Only the neutral defect was calculated, though in a crystal with a gap a charged one may cost less.", "The remaining notes are on the crystal's structure and ground state.", "The gap in r²SCAN is typically 20 to 30% too narrow, by our tests."], "caution": "Some of these results are doubtful; see the notes after them.", "values": {"formation_energy_with_its_atom_put_in_its_element_eV": 12.41, "element_as": "Si (space group Fd-3m)", "change_of_net_moment_muB": 0.0}, "structure": {"cell": {"a": 7.521, "b": 5.802, "c": 10.257}, "sites": [["Ba", "4c", 0.0086, 0.25, 0.1943], ["Ba", "4c", 0.339, 0.25, 0.9155], ["Si", "4c", 0.272, 0.25, 0.5794], ["O", "4c", 0.1941, 0.25, 0.4291], ["O", "4c", 0.4885, 0.25, 0.584], ["O", "8d", 0.1928, 0.0189, 0.6498]], "relaxed_in": "r²SCAN", "starting_structure": "a guess, made by putting other elements into another crystal's structure, and relaxing or resizing it with learned potentials"}, "ground_state": {"method": "r²SCAN", "program": "dft", "energy_above_hull_meV_per_atom": 0, "magnetic_order": "none"}, "notes_on_the_results": {"notes": ["Those differ slightly, which adds to the error of any difference between the runs, and can by itself fail a check.", "With no atom moved, it would take 17.57 eV in a run without spin, and perhaps far less with spin.", "Relaxing moves the nearest atoms: 4 O by between 0.87 Å inwards and 0.42 Å outwards. That counts only the distance from the site, and the whole move is up to 1.43 Å. The distances that shorten by 0.4 Å or more, to under 3.6 Å, are 1 Ba–O from 3.11 to 2.64 Å, 1 Ba–O from 3.58 to 2.74 Å, 2 O–O from 2.68 to 1.45 Å and 1 Ba–O from 4.89 to 3.40 Å.", "The crystal's gap in r²SCAN is 5.40 eV, and the vacancy leaves 4.0 electrons in it, about 0.6 eV above the valence band, and 4.0 electrons in it, about 1.0 eV above the valence band, and 2.0 empty states in it, about 4.4 eV above the valence band.", "A learned potential (PET-OMat) gave DFT its first guess. It also pushed the atoms around this vacancy to look for other minima, and the lowest that it reached in that way led DFT to the form that counts. Such a search can miss a still lower one. Ten further starting structures for DFT had a new bond or two between the vacancy's anions, or one anion moved into the empty site. Those gave no clearly lower form. Also relaxed: the same site from a starting structure with bonded anions, 0.28 eV higher (its largest move is O's 1.00 Å, its shortest new contact is O–O at 1.50 Å and its highest filled level lies about 1.4 eV above the valence band); the same site from a starting structure with bonded anions, 0.65 eV higher (its largest move is O's 1.12 Å, its shortest new contact is O–O at 1.45 Å and its highest filled level lies about 1.1 eV above the valence band); the same site from the undistorted crystal, 0.70 eV higher (its largest move is O's 1.04 Å, its shortest new contact is O–O at 1.45 Å and its highest filled level lies about 1.3 eV above the valence band); the same site from a starting structure with bonded anions, 0.73 eV higher; the same site from a starting structure with an anion in the empty site, 0.96 eV higher.", "The remaining notes are on the crystal's structure and ground state.", "The crystal's relaxation began in space group P2_1/c with 28 atoms in the primitive cell, and ended within 0.03 Å of the higher symmetry of space group Pnma."]}, "run_times": {"this_property": ["The learned potential PET-OMat, relaxations of a supercell with a vacancy (111 atoms, 1 defect position): 82 s on 16 vCPUs (Intel Xeon).", "r²SCAN relaxation in a fixed cell, 15 runs (4 k-points): from 37 s (112 atoms, 5 steps) to 3.0 min (111 atoms, spin-polarised, 13 steps) on 16 vCPUs (AMD EPYC), summing to 23 min.", "r²SCAN single point, 26 runs: from 9 s (28 atoms, 48 k-points) to 1.8 min (111 atoms, 4 k-points, spin-polarised) on 16 vCPUs, summing to 22 min.", "r²SCAN single point (28 atoms, 16 k-points): 16 s on 4 vCPUs (AMD EPYC).", "r²SCAN single point (111 atoms, 4 k-points, spin-polarised): 3.7 min on 16 vCPUs (AMD EPYC).", "Together these used 13 vCPU-hours.", "Its runs, timed or not, include those on the perfect crystal, but not any shared ones behind its element's energy."]}}